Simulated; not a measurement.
{"formula": "ZnMn2SnO6", "space_group": "R3", "property": "band gap and magnetic moments under pressure", "method": {"name": "r²SCAN+U (U = 1.7 eV on Mn), from cells of slightly less and more volume with the shape and atoms relaxed, at 0 K", "program": "dft", "known_error": "In our tests of r²SCAN on nine mostly stiff crystals without moments, the gap's dE/d ln V was on average 1.0 eV from the measured one and its dE/dP 7 meV per GPa, though a soft crystal's error per GPa can be many times that, and those tests say nothing of a magnet's slopes."}, "notes": ["Those differ slightly, which adds to the error of any difference between the runs, and can by itself fail a check.", "The slopes leave out spin–orbit coupling, which can change them.", "The remaining notes are on the crystal's structure and ground state.", "In our tests on oxides, the gap in r²SCAN with a U missed measured ones by 0.5 eV on average, and was about as often too wide as too narrow.", "r²SCAN+U can choose the wrong magnetic order, or give one to a crystal that really has none."], "structure": {"cell": {"a": 5.172, "c": 14.081}, "sites": [["Zn", "3a", 0, 0, 0], ["Mn", "3a", 0, 0, 0.2112], ["Mn", "3a", 0, 0, 0.7251], ["Sn", "3a", 0, 0, 0.5186], ["O", "9b", 0.0356, 0.6971, 0.2818], ["O", "9b", 0.0405, 0.376, 0.7905]], "relaxed_in": "r²SCAN+U (U = 1.7 eV on Mn)", "starting_structure": "a calculated one from the Alexandria database"}, "values": {"gap_slope_with_pressure_meV_per_GPa": -18.4, "gap_slope_with_log_volume_eV": 3.13, "least_direct_gap_slope_with_log_volume_eV": 3.28, "log_moment_slope_with_log_volume": 0.18, "hydrostatic_bulk_modulus_GPa": 170}, "ground_state": {"method": "r²SCAN+U", "program": "dft", "energy_above_hull_meV_per_atom": 88, "band_gap_eV": 0.73, "band_gap_with_spin_orbit_eV": 0.73, "magnetic_order": "ferromagnetic"}, "notes_on_the_results": {"notes": ["With 2% less and more volume (steps of 0.02 in ln V), and the shape and atoms relaxed, in the same magnetic order, the pressure changes by +3.57 and −3.24 GPa, which is a bulk modulus of 170 GPa. Each 1% of volume changes a by 0.26% and c by 0.49%.", "The r²SCAN+U gap changes by −63 meV when squeezed and by +62 meV when stretched, so dE/d ln V is 3.13 eV and dE/dP is −18.4 meV per GPa.", "The least direct gap changes by −66 meV when squeezed and by +65 meV when stretched, so its dE/d ln V is 3.28 eV and its dE/dP is −19.2 meV per GPa.", "The integral of the spin density's size, which is 0.85 μB per atom, changes by −0.36% when squeezed and by +0.37% when stretched, so d ln m/d ln V is 0.18. The net moment doesn't change."]}, "run_times": {"this_property": ["r²SCAN+U relaxation in a fixed cell, 4 runs (10 atoms, 7×7×7 k-mesh, spin-polarised): from 59 s (4 steps) to 99 s (8 steps) on 16 vCPUs (AMD EPYC), summing to 5.3 min.", "r²SCAN+U relaxation in a fixed cell (10 atoms, 7×7×7 k-mesh, spin-polarised, 4 steps): 32 s on 16 vCPUs (AMD EPYC).", "r²SCAN+U single point with band energies, 3 runs (10 atoms, 7×7×7 k-mesh, spin-polarised): from 13 s to 15 s (both of those: bands at 54 k-points) on 16 vCPUs (AMD EPYC), summing to 42 s.", "Together these used 1.7 vCPU-hours."]}}